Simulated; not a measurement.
{"formula": "Ti9O2N4", "space_group": "P-3c1", "property": "surface energy and work function", "of": {"face": "(0 0 0 1)", "terminations": ["half a plane of O, with N at 0.17 Å beneath it as cut", "half a plane of O, with 3 Ti at 1.14 Å beneath it as cut"]}, "method": {"name": "r²SCAN on a slab", "program": "dft", "known_error": "In our r²SCAN tests, work functions were 0.2 eV too low on average and up to 0.7 (37 faces of 16 crystals), and five elements' mean surface energies within 21% of measurement; compounds' are untested."}, "notes": ["The surface stress is rough: in our test on one face of a metal, it went from 0.8 to 1.9 N/m with the mesh and the thickness.", "The cut leaves half of one plane on each side, and a face that ends in a whole plane can have very different values.", "The cut breaks 38.9 Ti–Ti (2.95 to 2.99 Å), 13.0 Ti–N (2.13 Å) and 13.0 Ti–O (2.10 to 2.14 Å) bonds per nm², for the two new faces together.", "The slab's two sides differ, so its energy and stress are their means, and any pair of numbers is in the order of the terminations.", "The slab is bare and stoichiometric. A learned potential (PET-OMat) chose its cut and starting positions, from which r²SCAN relaxed it, with its middle held. A reconstruction may have been missed, and no other thickness was tried."], "values": {"mean_surface_energy_J_per_m2": 2.66, "work_function_eV": [4.83, 4.57], "mean_tensile_surface_stress_averaged_over_directions_N_per_m": 0.3, "outer_atoms_move_out_from_slab_middle_A": [{"O": -0.22}, {"O": -0.2}]}, "structure": {"cell": {"a": 5.17, "c": 14.412}, "sites": [["Ti", "6f", 0.3314, 0, 0.25], ["Ti", "12g", 0.0089, 0.3448, 0.5825], ["O", "4c", 0, 0, 0.1615], ["N", "4d", "1/3", "2/3", 0.1736], ["N", "4d", "1/3", "2/3", 0.4935]], "relaxed_in": "r²SCAN", "starting_structure": "a calculated one from the Alexandria database", "slab": {"atoms": 60, "thickness_A": 14.4, "surface_cell": {"a": 5.17, "b": 8.95, "gamma": 90.0}}}, "ground_state": {"method": "r²SCAN", "program": "dft", "energy_above_hull_meV_per_atom": 42, "magnetic_order": "none"}, "notes_on_the_results": {"notes": ["Another cut of this face gives 2.64 J/m², as the mean of its two sides."]}, "run_times": {"this_property": ["The learned potential PET-OMat, first guess at the structure, which DFT may not use (30 atoms): 10 s on 4 vCPUs (Intel Xeon).", "The learned potential PET-OMat, screening and relaxations of candidate slabs, 4 runs: from 50 s (at most 112 atoms, 1 face) to 3.4 min (at most 200 atoms, 8 faces) on 16 vCPUs, summing to 8.7 min.", "r²SCAN relaxation in a fixed cell, 2 runs (150 atoms, 15 k-points, cell with vacuum): 13 s (8 steps) and 15 s (10 steps) on one H100 GPU.", "r²SCAN single point, 2 runs: 5.2 min (30 atoms, 812 k-points) and 6.6 min (150 atoms, 28 k-points, cell with vacuum) on 16 vCPUs.", "r²SCAN single point (150 atoms, 28 k-points, cell with vacuum): 10 s on one H100 GPU.", "r²SCAN relaxation in a fixed cell, 5 runs (cell with vacuum): from 21 s (30 atoms, 49 k-points, 7 steps) to 6.3 min (150 atoms, 15 k-points, 7 steps) on 16 vCPUs, summing to 18 min.", "r²SCAN single point, 7 runs: from 21 s (30 atoms, 605 k-points) to 3.9 min (90 atoms, 44 k-points, cell with vacuum) on 16 vCPUs, summing to 16 min.", "r²SCAN single point (30 atoms, 660 k-points): 6 s on one H100 GPU.", "Together these used 15 vCPU-hours and 44 s of an H100.", "These runs were for 7 cuts of its faces together."]}}